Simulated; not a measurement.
{"formula": "Nb2AlC", "space_group": "P6_3/mmc", "property": "the optical frequencies, with the atoms that move in each", "method": {"name": "lattice dynamics at Γ, starting from the crystal as relaxed in r²SCAN0", "program": "our DFT code", "run_in": "r²SCAN0", "as_run": ["Our DFT code calculated the vibrations at Γ from displacements in r²SCAN0, for the relaxed crystal. No second code here has checked a metal's vibrations in a hybrid."], "in_general": "The harmonic frequencies at the zone centre of the primitive cell are calculated in the ground state's own method and magnetic order, for a metal or an insulator. They leave out the longitudinal shift, anharmonicity and the rest of the zone, so they can't show that a crystal is stable. Against 15 or more crystals' measurements, r²SCAN's and HSE06's highest frequency was typically 2 or 3% off, more if soft. Our DFT code gives the force constants, or VASP the forces on displaced atoms, from which our own scripts take them. The scripts impose the crystal's symmetry and the acoustic sum rule, and find the modes."}, "caution": "Some of these results are doubtful; see the notes after them.", "values": {"lowest_optical_vibration_at_Γ_in_cm⁻¹": 89, "highest_vibration_at_Γ_without_the_longitudinal_shift_in_cm⁻¹": 661}, "structure": {"cell": {"a": 3.089, "c": 13.859}, "sites": [["Nb", "4f", "1/3", "2/3", 0.5893], ["Al", "2c", "1/3", "2/3", 0.25], ["C", "2a", 0, 0, 0]], "relaxed_in": "r²SCAN0", "starting_structure": "a calculated one from the Materials Project"}, "notes_on_the_results": {"notes": ["Our DFT code calculated the vibrations at Γ from displacements in r²SCAN0, for the relaxed crystal. No second code here has checked a metal's vibrations in a hybrid.", "Optical vibrations at Γ in cm⁻¹, each with the element that has the largest share of its kinetic energy: 89 (×2, 94% Nb), 122 (94% Nb), 148 (×2, 56% Nb), 163 (×2, 100% Nb), 193 (×2, 88% Al), 194 (98% Nb), 199 (×2, 56% Al), 273 (100% Nb), 283 (98% Al), 361 (88% Al), 635 (94% C), 637 (94% C), 659 (×2, 94% C), 661 (×2, 94% C).", "Each element's frequency in cm⁻¹, if one of its atoms moved in every primitive cell, all in step, with the other atoms held, as a root mean square over sites and directions: Nb 188, Al 233 and C 633. That leaves out the forces between an atom and its own copies, the nearest 3.1 Å away, so an atom that moved alone could be far faster. The root mean square of all the frequencies at Γ, with the three acoustic ones as zero, is 362 cm⁻¹.", "The forces are far from proportional to the displacements, so these frequencies are rough."], "on_the_method": {"caveats": ["The forces are far from proportional to the displacements, so these frequencies are rough."]}}, "run_times": {"this_calculation": ["Our DFT code, r²SCAN0 finite-difference Γ-point phonons with their ground state (8 atoms, 1,024 k-points): 6.2 h on 32 vCPUs (Intel Xeon).", "Our DFT code, r²SCAN single point with band energies (8 atoms, 507 k-points, bands at 164 k-points): 7 s on 4 vCPUs (AMD EPYC).", "Together these used 199 vCPU-hours."]}}